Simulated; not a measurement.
{"formula": "LaAl3AmO7", "space_group": "P2_1", "property": "magnetic ground state among collinear orders", "method": {"name": "r²SCAN", "program": "dft", "known_error": "On compounds of Ce, Yb and the actinides in our tests, it told rightly whether a magnet has a net moment or is an antiferromagnet in 29 of 41, and gave moments to 30 of 43 that have no magnetic order."}, "notes": ["The moments are spins alone, and a site's is that within a sphere whose radius is about 0.4 of its atom's shortest bond.", "The values with spin–orbit coupling rest on a further run, with no atom moved and the spins started along c. All the others leave it out.", "Nearly all the compounds of Am from which the hull is built are copies of like elements' compounds, so a missing competing phase is likelier than usual.", "A partly filled 5f shell has several states in r²SCAN, and a calculation can end in one that is up to 0.1 eV per atom above the lowest, with another gap and another ranking of the magnetic orders. In our tests against measurement, r²SCAN bound trivalent americium too weakly, by about 0.8 eV for each Am atom, and tetravalent by 0.4. So it can make americium divalent where it really isn't.", "The moments on americium are the spins alone, without the orbital moment. In trivalent americium, the usual kind, the orbital moment cancels the spin, so americium may really have no moment.", "r²SCAN puts the filled 5f levels of americium too high and the empty ones too low, so the real gap may be much wider than r²SCAN's, as it was by 1.5 to 2 eV in our tests of three dioxides.", "With spin–orbit coupling a gap in r²SCAN is usually too narrow, so it needn't be nearer the real one than the gap without."], "caution": "Some of these results are doubtful; see the notes after them.", "values": {"magnetic_order": "ferromagnetic", "kind_of_order_is_decided_in_this_method": false, "net_moment_μB_per_formula_unit": 7.0, "magnetisation_T": 0.5, "site_moments_μB": {"Am": 6.23}, "with_spin_orbit": {"sizes_of_spin_moments_μB": {"Am": 6.04}, "net_spin_moment_μB_per_formula_unit": 6.84}, "without_it_on_the_same_k_points": {"sizes_of_spin_moments_μB": {"Am": 6.23}, "net_spin_moment_μB_per_formula_unit": 7.0}, "list_of_orders": [{"order": "parallel spins", "energy_meV_per_magnetic_atom": 0}, {"order": "spins opposed in none of the Am–Am pairs at 4.17 Å, none at 5.24 Å and all at 7.65 Å", "energy_meV_per_magnetic_atom": 0.4}, {"order": "spins opposed in none of the Am–Am pairs at 4.17 Å, all at 5.24 Å and none at 7.65 Å", "energy_meV_per_magnetic_atom": 0.5}, {"order": "spins opposed in none of the Am–Am pairs at 4.17 Å, all at 5.24 Å and all at 7.65 Å", "energy_meV_per_magnetic_atom": 0.8}, {"order": "spins opposed in all of the Am–Am pairs at 4.17 Å, all at 5.24 Å and all at 7.65 Å", "energy_meV_per_magnetic_atom": 2.8}]}, "structure": {"cell": {"a": 5.245, "b": 7.887, "c": 7.895, "beta": 90.01}, "sites": [["La", "2a", 0.0075, 0, 0.0936], ["Al", "2a", 0.4619, 0.8037, 0.8952], ["Al", "2a", 0.4652, 0.5167, 0.6084], ["Al", "2a", 0.499, 0.1603, 0.754], ["Am", "2a", 0.0112, 0.3237, 0.4149], ["O", "2a", 0.2045, 0.0168, 0.3782], ["O", "2a", 0.2072, 0.3011, 0.0963], ["O", "2a", 0.3011, 0.7421, 0.0842], ["O", "2a", 0.3107, 0.3281, 0.6763], ["O", "2a", 0.3145, 0.9995, 0.8499], ["O", "2a", 0.3278, 0.5682, 0.412], ["O", "2a", 0.3306, 0.6621, 0.7503]], "relaxed_in": "r²SCAN", "starting_structure": "a guess, made by putting other elements into another crystal's structure, with its cell estimated from like compounds, by learned potentials and a fit to DFT's volumes"}, "ground_state": {"method": "r²SCAN", "program": "dft", "energy_above_hull_meV_per_atom": 7}, "notes_on_the_results": {"notes": ["By their coarse meshes of k-points, the list's energies can be several meV off.", "The magnetic order is undecided, since the lowest states are too close to rank with confidence. One of them has opposed spins and no net moment, and the values are for another.", "This is the lowest state found from ten collinear starts. The list's distances and energies, per Am, are from rougher runs with fewer k-points, on the structure relaxed from parallel spins. With the full k-points, and relaxed only where that promised a gain, the best other state lies 0.3 meV per Am higher. The gap depends on the order: in r²SCAN and on the same k-points, another state, with opposed spins and no net moment, has a gap that is 0.07 eV wider. The list leaves out further states, from +1.9 up."]}}